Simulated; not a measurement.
{"formula": "ZnFe2O4", "space_group": "Fd-3m", "property": "the electronic and static permittivities, Born charges and optical vibrations at Γ", "method": {"name": "the dielectric response, starting from the crystal as relaxed in RPBE", "program": "our DFT code", "run_in": "RPBE", "as_run": ["Our DFT code calculated the response to a field and the vibrations at Γ by perturbation theory in RPBE, for the relaxed crystal, in its magnetic order and averaged over that order's domains."], "by_quantity": ["birefringence: RPBE, of the electrons alone, at long wavelengths; in size", "refractive index: RPBE, of the electrons alone, at long wavelengths"], "in_general": "Perturbation theory gives the electronic permittivity and, except in most magnets, the Born charges. Where it can't take the ground state's functional, another stands in. Harmonic vibrations give the ions' part. Against measurements, r²SCAN's electronic permittivity was typically 5% off (HSE06's 2%), at worst 31% high or 66% low, and the top frequency 3%. Across 120 crystals, r²SCAN's static permittivity was typically 4% off below 20, and 21% above. Our DFT code gives the electrons' response and force constants. A repeat uses VASP. Our own scripts take slopes where runs give only forces or Berry phases, impose symmetry and sum rules, find the modes, and apply Gonze and Lee's formulas.", "caveats": ["In our tests r²SCAN's ε∞ was 7% above measurement in GaAs, but 29% in Cu₂O, whose band edge has d states."]}, "notes": ["Our DFT code calculated the response to a field and the vibrations at Γ by perturbation theory in RPBE, for the relaxed crystal, in its magnetic order and averaged over that order's domains."], "caution": "Some of these results are doubtful; see the notes after them.", "values": {"electronic_permittivity": 11.77, "static_permittivity": 39.7, "refractive_index": 3.431, "birefringence": 0, "lowest_optical_vibration_at_Γ_in_cm⁻¹": 78, "highest_vibration_at_Γ_without_the_longitudinal_shift_in_cm⁻¹": 578, "highest_vibration_at_Γ_with_the_longitudinal_shift_in_cm⁻¹": 578}, "structure": {"origin_choice": 2, "cell": {"a": 8.59}, "sites": [["Zn", "8a", 0.125, 0.125, 0.125], ["Fe", "16d", 0.5, 0.5, 0.5], ["O", "32e", 0.2609, 0.2609, 0.2609]], "relaxed_in": "RPBE", "starting_structure": "a measured one from the Crystallography Open Database"}, "notes_on_the_results": {"notes": ["Electronic permittivity ε∞, with the ions held: 11.77. Well below the gap and above the vibrations, the mean gives a refractive index of 3.431. In RPBE, whose gaps are usually too narrow, the least direct gap is only 0.54 eV, so the index and the figures that follow from it may be too large. In our tests r²SCAN's ε∞ was 7% above measurement in GaAs, but 29% in Cu₂O, whose band edge has d states.", "Born charges in e, as means over directions: Zn +2.68, Fe +4.27 (principal values +3.34, +3.34 and +6.13), O −2.80.", "Static permittivity, with the ions free and the cell held: 39.7. Of the 27.9 that the ions add to the mean, 25.1 comes from the vibration at 242 cm⁻¹ (kinetic energy 60% O, 27% Fe and 14% Zn). The lowest vibration that adds 0.1 or more is at 137 cm⁻¹ (47% Fe and 46% Zn), and adds 0.47. The polar vibrations' mean frequency, weighted by what each adds and taken over inverse squares, is 242 cm⁻¹.", "Optical vibrations at Γ, without the longitudinal shift, in cm⁻¹: 78 (×3), 137* (×3), 157 (×3), 161 (×2), 242* (×3), 245 (×3), 294 (×2), 295 (×3), 296* (×3), 352, 353 (×3), 425 (×2), 443* (×3), 482 (×3), 562, 578. Those marked * are infrared-active. The lowest one's kinetic energy is 99% Fe, and the highest one's 100% O. With the field that a long polar wave brings, the polar vibrations reach 484 cm⁻¹ at most, so the highest frequency is still the 578 of one that isn't polar."], "on_the_method": {"caveats": ["In RPBE, whose gaps are usually too narrow, the least direct gap is only 0.54 eV, so the index and the figures that follow from it may be too large."]}}, "run_times": {"this_calculation": ["Our DFT code, RPBE DFPT Γ-point phonons, permittivity and Born charges with their ground state (28 atoms, 108 k-points, 144-point k-mesh for the field's response in a reduced basis, spin-polarised): 18 min on 32 vCPUs (AMD EPYC)."]}}